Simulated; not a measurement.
{"formula": "AuSb2F12", "space_group": "P-1", "property": "surface energy and band edges", "of": {"face": "(0 0 1)", "termination": "F, with F at 0.67 Å and SbF at 1.49 Å beneath it as cut"}, "method": {"name": "r²SCAN+rVV10 on a slab, with HSE06 for the band edges that are marked so", "program": "dft", "known_error": "Magnets with a gap are untested, and on ten faces of other crystals ionisation energies were on average 0.8 eV too low in r²SCAN and 0.4 eV off in HSE06, and up to 1.7 and 1.1 too low."}, "notes": ["The slab was started in the crystal's magnetic order, and no other was tried at the face.", "Layers, chains or molecules can stay where the learned potential left them, with forces under the limit, so the outer atoms' moves are unsure.", "The moments are sizes, for each element's outermost atoms, however deep those lie. Each is within a sphere whose radius is about 0.4 of its atom's shortest bond, so a change in that bond at the face changes the value by that alone.", "The cut breaks no bond between nearest neighbours.", "The slab's atoms weren't shaken in DFT, so any distortion that orders the orbitals at the face may have been missed. In our tests with a U on six faces whose ions have a choice of orbitals, shaking lowered two surface energies, by 12 and 23%.", "The slab is bare and stoichiometric. A learned potential (PET-OMat) chose its cut and starting positions, from which r²SCAN+rVV10 relaxed it, with its middle held. A reconstruction may have been missed.", "The remaining notes are on the crystal's structure and ground state.", "Without a U, the gap in r²SCAN+rVV10 of a compound with moments on an open d shell can be several times too narrow.", "With spin–orbit coupling a gap in r²SCAN+rVV10 is usually too narrow, so it needn't be nearer the real one than the gap without.", "r²SCAN+rVV10 can choose the wrong magnetic order, or give one to a crystal that really has none."], "caution": "The crystal's structure or ground state is in some doubt; see the notes after the results.", "structure": {"cell": {"a": 5.035, "b": 5.234, "c": 8.485, "alpha": 78.66, "beta": 90.27, "gamma": 72.53}, "sites": [["Au", "1a", 0, 0, 0], ["Sb", "2i", 0.2452, 0.5387, 0.7251], ["F", "2i", 0.1247, 0.2431, 0.2741], ["F", "2i", 0.1559, 0.2852, 0.6258], ["F", "2i", 0.1864, 0.3148, 0.9331], ["F", "2i", 0.3222, 0.7634, 0.8718], ["F", "2i", 0.3296, 0.7577, 0.5455], ["F", "2i", 0.379, 0.6736, 0.225]], "relaxed_in": "r²SCAN+rVV10", "starting_structure": "a guess, made by putting other elements into another crystal's structure, and relaxing or resizing it with learned potentials", "slab": {"atoms": 90, "thickness_A": 24.9, "surface_cell": {"a": 6.08, "b": 8.28, "gamma": 92.3}}}, "values": {"surface_energy_J_per_m2": 0.14, "ionisation_energy_eV": 9.63, "electron_affinity_eV": 8.01, "ionisation_energy_hse06_eV": 10.67, "electron_affinity_hse06_eV": 7.45, "gap_at_face_eV": 1.61, "tensile_surface_stress_averaged_over_directions_N_per_m": 0.0, "outer_atoms_move_out_from_slab_middle_A": {"F": 0.02}, "moment_within_spheres_of_topmost_atoms_μB": {"Au": 0.62}, "their_moment_within_spheres_in_the_crystal_μB": {"Au": 0.62}}, "ground_state": {"method": "r²SCAN+rVV10", "program": "dft", "energy_above_hull_meV_per_atom": 0, "magnetic_order": "antiferromagnetic"}, "notes_on_the_results": {"notes": ["The values leave out spin–orbit coupling, which takes the crystal's gap from 1.61 to 1.46 eV, and can move both band edges.", "The remaining notes are on the crystal's structure and ground state.", "The ground state's band edges weren't searched for again with spin–orbit coupling, so its gap with that may be too wide."]}, "run_times": {"this_property": ["The learned potential PET-OMat, first guess at the structure, which DFT may not use (30 atoms): 11 s on 4 vCPUs (Intel Xeon).", "The learned potential PET-OMat, screening and relaxations of candidate slabs, 4 runs: from 2.3 min (at most 96 atoms, 1 face) to 8.2 min (at most 96 atoms, 11 faces) on 16 vCPUs, summing to 20 min.", "r²SCAN+rVV10 relaxation in a fixed cell, 6 runs (spin-polarised, cell with vacuum): from 27 s (60 atoms, 6 k-points, 5 steps) to 3.9 min (150 atoms, 4 k-points, 4 steps) on 16 vCPUs, summing to 14 min.", "r²SCAN+rVV10 single point, 12 runs (spin-polarised): from 25 s (30 atoms, 36 k-points) to 3.5 min (150 atoms, 6 k-points, cell with vacuum) on 16 vCPUs, summing to 17 min.", "r²SCAN+rVV10 single point with band energies, 4 runs (spin-polarised): from 17 s (30 atoms, 24 k-points, bands at 1 k-point) to 10 min (150 atoms, 6 k-points, bands at 14 k-points, cell with vacuum) on 16 vCPUs, summing to 18 min.", "HSE06 single point with band energies (30 atoms, 24 k-points, bands at 4 k-points, spin-polarised): 47 s on 16 vCPUs (AMD EPYC).", "HSE06 single point, 3 runs (4 k-points, spin-polarised, cell with vacuum): from 3.2 min (60 atoms) to 18 min (90 atoms) on 16 vCPUs (Intel Xeon), summing to 29 min.", "Together these used 26 vCPU-hours.", "These runs were for 3 cuts of its faces together."]}}